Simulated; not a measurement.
{"formula": "Mn3OF5", "space_group": "Cmmm", "property": "altermagnetism and spin splitting", "method": {"name": "r²SCAN+U (U = 1.7 eV on Mn)", "program": "dft", "known_error": "Its classing of a given order agreed with a second analysis for all 137 antiferromagnets in our tests, so it is as sure as the calculated order and structure."}, "notes": ["These values belong to the calculated collinear order, which may well not be the real one, and another order would have others.", "The remaining notes are on the crystal's structure and ground state.", "r²SCAN+U can choose the wrong magnetic order, or give one to a crystal that really has none."], "caution": "The crystal's structure or ground state is in some doubt; see the notes after the results.", "values": {"is_altermagnet": false, "largest_spin_moment_within_a_sphere_μB": 4.25}, "structure": {"cell": {"a": 6.956, "b": 20.039, "c": 3.196}, "sites": [["Mn", "2a", 0, 0, 0], ["Mn", "2c", 0.5, 0, 0.5], ["Mn", "4i", 0, 0.3263, 0], ["Mn", "4j", 0, 0.1513, 0.5], ["O", "4i", 0, 0.0933, 0], ["F", "4h", 0.1909, 0, 0.5], ["F", "4i", 0, 0.2205, 0], ["F", "4i", 0, 0.4326, 0], ["F", "8q", 0.1971, 0.3299, 0.5]], "relaxed_in": "r²SCAN+U (U = 1.7 eV on Mn)", "starting_structure": "a calculated one from the Alexandria database"}, "ground_state": {"method": "r²SCAN+U", "program": "dft", "energy_above_hull_meV_per_atom": 27, "magnetic_order": "antiferromagnetic", "kind_of_order_is_decided_in_this_method": false}, "notes_on_the_results": {"notes": ["In the calculated order, spins are parallel out to 3.43 Å, and opposed in all of the Mn2–Mn3 pairs at 3.83 Å and in 2/3 of the Mn3–Mn4 pairs at 3.85 Å. An element's sites are numbered as they come in the structure. The real crystal's pattern can be another.", "It isn't an altermagnet, since a translation takes one spin's atoms to the other's, which makes the two spins' bands the same at every k-point. None of the orders that were searched is one.", "The remaining notes are on the crystal's structure and ground state.", "Another structure of this formula, one from the Materials Project in space group C2/m, lies 5 meV per atom below the crystal.", "The magnetic order is undecided, since the lowest states are too close to rank with confidence.", "The crystal comes out as a metal with its U, which suits insulators: a U favours moments, and an order of charges or orbitals that would open a gap can be missed."]}}